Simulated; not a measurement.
{"series": "Core levels after a step on bare Mo(110): SiMe₃L dissociates at its bond to L", "what_changes": "the ligand L", "about": "These values are gathered from the members' own records, and the series may have further members that aren't given here. A pair of members is compared in the methods that have both. The methods disagree on it if two put it in opposite orders, each by more than any stated margin, and it's otherwise too close to tell if one is within that margin. Signs are counted likewise. A percentage is null where the mean size is within the margin. Agreement between methods doesn't show that they're right.", "quantities": [{"quantity": "Si 2p3/2 binding energy from the Fermi level, in eV", "methods_and_checks": ["Plane-wave PAW DFT in VASP 6.6.1, as the difference of total energies with and without a core hole, corrected on a surface for the hole's periodic images. Each functional takes the same structure, which r²SCAN+rVV10 in our DFT code relaxed, mostly from a learned potential's proposal. Each element's binding energies are tied to one measured line, so the functionals' agreement on their size shows little, and it's their changes between members that test them. The runs have a frozen core, and on our test molecules r²SCAN's 2p shifts of Al, Si, P and S were on average 6 to 7% larger than all-electron PySCF's, by up to 0.6 eV, and some metals' were off by as large a share or more. A small shift whose initial- and final-state parts nearly cancel can be off by a larger one. A member with unlike atoms of an element gives the sort that its note names. Unless the quantity names an element, that atom can be of another element from one member to the next, as the one that binds comes first. Outside metals each face has its own zero, its vacuum level, so a change of binding energy between faces includes that of their potentials, and spectra wouldn't show it as it stands. Members can differ in their site and coverage, and their own records have the known errors."], "members": [{"member": "H", "note": "2p3/2 of Si in C3H9Si, bonded to 3 C, and to 3 Mo of the surface; its sort is unchecked against measurements", "r²SCAN": 99.79, "RPBE": 99.84, "PBEsol": 99.87}, {"member": "NMe₂", "note": "2p3/2 of Si in C3H9Si, bonded to 3 C, and to 3 Mo of the surface; its sort is unchecked against measurements", "r²SCAN": 99.85, "RPBE": 99.88, "PBEsol": 99.92}], "agreement": {"margin": 0.1, "all methods": {"on_each_member's_sign": {"agree": 2, "disagree": 0}, "on_each_pair's_order": {"agree": 0, "disagree": 0, "too_close_to_tell": 1}}, "RPBE against r²SCAN": {"on_each_member's_sign": {"agree": 2, "disagree": 0}, "on_each_pair's_order": {"agree": 0, "disagree": 0, "too_close_to_tell": 1}, "mean_difference": 0.04, "mean_absolute_difference_as_percent_of_the_mean_size": 0.0, "mean_absolute_difference_in_changes_between_members_as_percent_of_their_mean_size": null}, "PBEsol against r²SCAN": {"on_each_member's_sign": {"agree": 2, "disagree": 0}, "on_each_pair's_order": {"agree": 0, "disagree": 0, "too_close_to_tell": 1}, "mean_difference": 0.075, "mean_absolute_difference_as_percent_of_the_mean_size": 0.1, "mean_absolute_difference_in_changes_between_members_as_percent_of_their_mean_size": null}}}, {"quantity": "C 1s binding energy from the Fermi level, in eV", "methods_and_checks": ["Plane-wave PAW DFT in VASP 6.6.1, as the difference of total energies with and without a core hole, corrected on a surface for the hole's periodic images. Each functional takes the same structure, which r²SCAN+rVV10 in our DFT code relaxed, mostly from a learned potential's proposal. Each element's binding energies are tied to one measured line, so the functionals' agreement on their size shows little, and it's their changes between members that test them. The runs have a frozen core, and on our test molecules r²SCAN's 2p shifts of Al, Si, P and S were on average 6 to 7% larger than all-electron PySCF's, by up to 0.6 eV, and some metals' were off by as large a share or more. A small shift whose initial- and final-state parts nearly cancel can be off by a larger one. A member with unlike atoms of an element gives the sort that its note names. Unless the quantity names an element, that atom can be of another element from one member to the next, as the one that binds comes first. Outside metals each face has its own zero, its vacuum level, so a change of binding energy between faces includes that of their potentials, and spectra wouldn't show it as it stands. Members can differ in their site and coverage, and their own records have the known errors."], "members": [{"member": "H", "note": "1s of C in C3H9Si, bonded to 3 H and Si, and to Mo of the surface; its sort is unchecked against measurements", "r²SCAN": 283.92, "RPBE": 283.95, "PBEsol": 283.96}, {"member": "NMe₂", "note": "1s of C in C3H9Si, bonded to 3 H and Si, and to Mo of the surface; its sort is unchecked against measurements", "r²SCAN": 284.01, "RPBE": 284.04, "PBEsol": 284.05}], "agreement": {"margin": 0.1, "all methods": {"on_each_member's_sign": {"agree": 2, "disagree": 0}, "on_each_pair's_order": {"agree": 0, "disagree": 0, "too_close_to_tell": 1}}, "RPBE against r²SCAN": {"on_each_member's_sign": {"agree": 2, "disagree": 0}, "on_each_pair's_order": {"agree": 0, "disagree": 0, "too_close_to_tell": 1}, "mean_difference": 0.03, "mean_absolute_difference_as_percent_of_the_mean_size": 0.0, "mean_absolute_difference_in_changes_between_members_as_percent_of_their_mean_size": null}, "PBEsol against r²SCAN": {"on_each_member's_sign": {"agree": 2, "disagree": 0}, "on_each_pair's_order": {"agree": 0, "disagree": 0, "too_close_to_tell": 1}, "mean_difference": 0.04, "mean_absolute_difference_as_percent_of_the_mean_size": 0.0, "mean_absolute_difference_in_changes_between_members_as_percent_of_their_mean_size": null}}}, {"quantity": "shift from the substrate's own line, of a surface atom that the species has changed, in eV", "methods_and_checks": ["Plane-wave PAW DFT in VASP 6.6.1, as the difference of total energies with and without a core hole, corrected on a surface for the hole's periodic images. Each functional takes the same structure, which r²SCAN+rVV10 in our DFT code relaxed, mostly from a learned potential's proposal. Each element's binding energies are tied to one measured line, so the functionals' agreement on their size shows little, and it's their changes between members that test them. The runs have a frozen core, and on our test molecules r²SCAN's 2p shifts of Al, Si, P and S were on average 6 to 7% larger than all-electron PySCF's, by up to 0.6 eV, and some metals' were off by as large a share or more. A small shift whose initial- and final-state parts nearly cancel can be off by a larger one. A member with unlike atoms of an element gives the sort that its note names. Unless the quantity names an element, that atom can be of another element from one member to the next, as the one that binds comes first. Outside metals each face has its own zero, its vacuum level, so a change of binding energy between faces includes that of their potentials, and spectra wouldn't show it as it stands. Members can differ in their site and coverage, and their own records have the known errors."], "members": [{"member": "H", "note": "3d5/2 of surface Mo bonded to H and 10 Mo, and to C and Si of the species; its sort is unchecked against measurements", "r²SCAN": -0.07, "RPBE": -0.09, "PBEsol": -0.08}, {"member": "NMe₂", "note": "3d5/2 of surface Mo bonded to 10 Mo, and to N of the species; its sort is unchecked against measurements", "r²SCAN": -0.14, "RPBE": -0.16, "PBEsol": -0.15}], "agreement": {"margin": 0.1, "all methods": {"on_each_member's_sign": {"agree": 1, "disagree": 0, "too_close_to_tell": 1}, "on_each_pair's_order": {"agree": 0, "disagree": 0, "too_close_to_tell": 1}}, "RPBE against r²SCAN": {"on_each_member's_sign": {"agree": 1, "disagree": 0, "too_close_to_tell": 1}, "on_each_pair's_order": {"agree": 0, "disagree": 0, "too_close_to_tell": 1}, "mean_difference": -0.02, "mean_absolute_difference_as_percent_of_the_mean_size": 19.0, "mean_absolute_difference_in_changes_between_members_as_percent_of_their_mean_size": null}, "PBEsol against r²SCAN": {"on_each_member's_sign": {"agree": 1, "disagree": 0, "too_close_to_tell": 1}, "on_each_pair's_order": {"agree": 0, "disagree": 0, "too_close_to_tell": 1}, "mean_difference": -0.01, "mean_absolute_difference_as_percent_of_the_mean_size": 9.5, "mean_absolute_difference_in_changes_between_members_as_percent_of_their_mean_size": null}}}]}